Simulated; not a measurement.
{"formula": "CaAg2IrF8", "space_group": "P2/m", "property": "magnetic ground state among collinear orders", "method": {"name": "r²SCAN", "program": "The DFT code, and the DFT code for spin–orbit coupling, in r²SCAN's locally collinear form", "known_error": "On oxides and halides that come out as metals without a U in our tests, it told rightly whether a magnet has a net moment or is an antiferromagnet in 25 of 44, and gave moments to 32 of 38 that have no magnetic order. Its competing phases and elements may have used any of our builds. Put on one zero, their energies agreed within 0.13 meV per atom in nine of ten, but about one magnetic run in fifty ended in another state."}, "notes": ["The moments are spins alone, and a site's is that within a sphere whose radius is about 0.4 of its atom's shortest bond. That holds only a third to three quarters of a 4d or 5d ion's spin.", "A label such as F2 counts that element's sites, in the structure's order.", "The values with spin–orbit coupling rest on a further run, with no atom moved and the spins started along c. All the others leave it out.", "Without a U, r²SCAN can turn an insulating oxide or halide with moments into a metal.", "The magnetic orders were compared without spin–orbit coupling, which is strong on Ir, and can change which is lowest.", "r²SCAN can give a metal moments that are too large, or that the real one lacks, and can choose the wrong order."], "caution": "Some of these results are doubtful; see the notes after them.", "values": {"magnetic_order": "ferromagnetic", "kind_of_order_is_decided_in_this_method": false, "net_moment_μB_per_formula_unit": 1.0, "magnetisation_T": 0.07, "site_moments_μB": {"Ag": 0.1, "Ir": 0.37, "F2": 0.07}, "spin_polarisation_at_fermi_level_percent": -99, "whole_band_gap_of_the_insulating_spin_eV": 2.73, "with_spin_orbit": {"sizes_of_spin_moments_μB": {"Ir": 0.04}, "net_spin_moment_μB_per_formula_unit": 0.11}, "without_it_on_the_same_k_points": {"sizes_of_spin_moments_μB": {"Ir": 0.37}, "net_spin_moment_μB_per_formula_unit": 1.0}, "list_of_orders": [{"order": "parallel spins", "energy_meV_per_magnetic_atom": 0}, {"order": "spins opposed in none of the Ir–Ir pairs at 4.17 Å, none at 5.61 Å and all at 7.19 Å", "energy_meV_per_magnetic_atom": 4.0}, {"order": "spins opposed in none of the Ir–Ir pairs at 4.17 Å, half at 5.61 Å and half at 7.19 Å", "energy_meV_per_magnetic_atom": 8.8}, {"order": "spins opposed in none of the Ir–Ir pairs at 4.17 Å, all at 5.61 Å and all at 7.19 Å", "energy_meV_per_magnetic_atom": 15.3}, {"order": "spins opposed in all of the Ir–Ir pairs at 4.17 Å, none at 5.61 Å and all at 7.19 Å", "energy_meV_per_magnetic_atom": 35}]}, "structure": {"cell": {"a": 4.174, "b": 7.189, "c": 5.612, "beta": 96.53}, "sites": [["Ag", "2i", 0, 0.2502, 0], ["Ca", "1g", 0.5, 0, 0.5], ["Ir", "1h", 0.5, 0.5, 0.5], ["F", "2m", 0.0252, 0, 0.2651], ["F", "2n", 0.1004, 0.5, 0.2867], ["F", "4o", 0.4205, 0.2855, 0.7083]], "relaxed_in": "r²SCAN", "starting_structure": "a calculated one from the Alexandria database"}, "ground_state": {"method": "r²SCAN", "program": "The DFT code, and the DFT code for spin–orbit coupling, in r²SCAN's locally collinear form", "energy_above_hull_meV_per_atom": 54}, "notes_on_the_results": {"notes": ["By their coarse meshes of k-points, the list's energies can be several meV off.", "The polarisation is averaged over about 0.1 eV, and is negative since it favours the minority spin.", "The magnetic order is undecided, since the lowest states are too close to rank with confidence. The values are for one of them.", "This is the lowest state found from 15 collinear starts. The list's distances and energies, per Ir, are from rougher runs with fewer k-points, on the structure relaxed from parallel spins. The list leaves out further states, from +44 up.", "The ground state's Fermi level lies about 0.4 eV below a gap of about 2.1 eV, with 1 hole between them for every 12 atoms. It is a half-metal, with its gap in the majority spin.", "Spin–orbit coupling takes the ground state's density of states at the Fermi level from 0.31 to 0.19 per eV per atom. The states vary steeply with energy near the Fermi level, so their average can be far from the density at that level itself.", "With spin–orbit coupling, Ir's spin density can point many ways within each atom, and r²SCAN has no unique form for that. The run with it takes the locally collinear form, which follows the spin's direction at each point. The gap and Ir's spin can depend strongly on that choice, and on the code. The projected form, which is the DFT code's default and takes only the spin along one axis, tends to give narrower gaps, and the multicollinear form wider ones. None is known to be the most accurate.", "The integral of the spin density's size, whatever its direction, is 0.95 μB per formula unit with the coupling and 1.06 without it."]}}